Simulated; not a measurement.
{"formula": "Pb(N3)Cl", "space_group": "P2_1/m", "property": "refractive index and optical absorption", "method": {"name": "r²SCAN by independent particles, moved to HSE06's gap, without excitons, local fields, phonons or spin–orbit coupling", "program": "dft", "known_error": "In our tests on 54 crystals with direct gaps over 1.2 eV, it missed the refractive index measured below the gap by 3% on average, while Abbe numbers were about a quarter too high, and absorption near the edge was often only half the measured."}, "notes": ["Local fields, which are strong in a molecule or a molecular ion, would lower the index most along its bonds, and can halve the birefringence. If p, d or f levels of Pb form a band edge, spin–orbit coupling mixes them, which can shrink the spread between polarisations.", "The onsets share the error of HSE06's gap. In our tests on ten halides of Tl or Pb, HSE06 without spin–orbit coupling missed the measured gap by 0.3 eV on average, either way.", "In our tests on five halides of Tl or Pb, HSE06's gap with the coupling was 0.4 to 1.0 eV narrower than the measured one.", "Coordinates of k are in the reciprocal axes of the conventional cell.", "The remaining notes are on the crystal's structure and ground state.", "r²SCAN makes azides too stable beside N₂. So an azide can seem stable though the real one would release energy by giving off N₂.", "Without spin–orbit coupling, the gap in r²SCAN of a halide of Tl or Pb is typically about 10% too narrow.", "With spin–orbit coupling a gap in r²SCAN is usually too narrow, so it needn't be nearer the real one than the gap without."], "caution": "Some of these results are doubtful; see the notes after them.", "values": {"refractive_index_at_long_wavelengths": 2.27, "electronic_permittivity": 5.15, "refractive_index_at_589_nm": 2.38, "refractive_index_at_589_nm_by_polarisation": {"nearly perpendicular to the ab plane": 2.07, "along b": 2.07, "at 5° from a": 2.92}, "birefringence_at_long_wavelengths": 0.724, "birefringence_at_589_nm": 0.851, "abbe_number": 15, "onset_of_direct_absorption_at_1_per_μm_eV": 3.84, "onset_above_band_gap_eV": 0.02, "onset_of_direct_absorption_at_10_per_μm_eV": 3.87, "direct_absorption_at_589_nm_per_μm": 0, "efficiency_of_an_ideal_solar_cell_0.5_μm_thick_by_direct_absorption_percent": 0.2}, "structure": {"cell": {"a": 5.416, "b": 4.248, "c": 7.599, "beta": 100.84}, "sites": [["Pb", "2e", 0.1668, 0.25, 0.2641], ["N", "2e", 0.1288, 0.25, 0.8777], ["N", "2e", 0.3435, 0.25, 0.8645], ["N", "2e", 0.5552, 0.25, 0.8555], ["Cl", "2e", 0.7384, 0.25, 0.4512]], "relaxed_in": "r²SCAN", "starting_structure": "a calculated one from the Open Quantum Materials Database"}, "ground_state": {"method": "r²SCAN", "program": "dft", "energy_above_hull_meV_per_atom": 293, "magnetic_order": "none"}, "notes_on_the_results": {"notes": ["Every transition is moved up by 0.56 eV, which makes the least direct gap 3.84 eV, as in HSE06. That is also its band gap, to within 0.02 eV.", "The transition across r²SCAN's least direct gap, at a point near k = (0.5, 0.44, −0.45), is allowed: its Kane energy 2|p|²/m is 4.45 eV, as a mean over polarisations.", "Some polarisation reaches 1 per μm at 3.84 eV, and at 4.33 eV all of them do, a spread of 0.48 eV. The first polarisation lies along a and the last perpendicular to the ab plane, 88° apart.", "Up to 11 eV, the mean ε₂, smoothed by 0.1 eV, has a peak of 8.6 at 5.1 eV.", "Spin–orbit coupling, which is left out, narrows the least direct gap by 0.36 eV, and may move the onsets by as much. A solar cell's efficiency could be far from this one."]}, "run_times": {"this_property": ["HSE06 single point with band energies (10 atoms, 36 k-points, bands at 5 k-points): 12 s on 16 vCPUs (AMD EPYC).", "r²SCAN single point with independent-particle optics (10 atoms, 96 k-points, 48-point k-mesh for the optics, 71 bands, k·p interpolation between the k-points): 33 s on 4 vCPUs (AMD EPYC).", "r²SCAN single point with independent-particle optics (10 atoms, 96 k-points, 1 k-point for the optics, 18 empty bands): 12 s on 4 vCPUs (AMD EPYC).", "Together these used 6.2 vCPU-minutes."]}}